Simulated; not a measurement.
{"formula": "NaCdInBr4", "space_group": "P2_1/m", "property": "electric field gradients and quadrupole couplings", "method": {"name": "r²SCAN+rVV10", "program": "dft", "known_error": "In our tests on 74 crystals, 83 quadrupole couplings of various elements lay typically 10% from the measured ones, and within 25% four times in five, though small ones can be far off."}, "notes": ["The gradients are for atoms at rest. Vzz is the tensor's principal value of largest size. A coupling is the size of eQVzz/h, for the isotope's tabulated quadrupole moment Q (Stone, IAEA, INDC(NDS)-0833, 2021). A site's number counts its element's sites in the structure's order.", "Spin–orbit coupling is left out, which can move the gradients at and beside In. In our tests it moved some heavy elements' by next to nothing, and Bi's in Bi₂Se₃ by over half.", "The remaining notes are on the crystal's structure and ground state.", "The gap of a halide in r²SCAN+rVV10 is typically 25 to 35% too narrow, by our tests."], "caution": "Some of these results are doubtful; see the notes after them.", "values": {"sites": {"Na": {"Vzz_1e21_V_per_m2": -0.52, "asymmetry": 0.33, "isotope": "23Na", "quadrupole_coupling_size_MHz": 1.31, "highest_NQR_line_MHz": 0.669}, "Cd": {"Vzz_1e21_V_per_m2": -3.45, "asymmetry": 0.99}, "In": {"Vzz_1e21_V_per_m2": -3.11, "asymmetry": 0.85, "isotope": "115In", "quadrupole_coupling_size_MHz": 58.1, "highest_NQR_line_MHz": 9.1}, "Br1": {"Vzz_1e21_V_per_m2": 26.0, "asymmetry": 0.11, "Vzz_axis": "towards a neighbouring Cd", "isotope": "79Br", "quadrupole_coupling_size_MHz": 194, "highest_NQR_line_MHz": 97.3}, "Br2": {"Vzz_1e21_V_per_m2": 25.9, "asymmetry": 0.09, "Vzz_axis": "towards a neighbouring Cd", "isotope": "79Br", "quadrupole_coupling_size_MHz": 193, "highest_NQR_line_MHz": 96.7}, "Br3": {"Vzz_1e21_V_per_m2": 15.0, "asymmetry": 0.14, "Vzz_axis": "towards a neighbouring Cd", "isotope": "79Br", "quadrupole_coupling_size_MHz": 112, "highest_NQR_line_MHz": 56.3}}}, "structure": {"cell": {"a": 7.163, "b": 7.401, "c": 8.68, "beta": 106.78}, "sites": [["Na", "2e", 0.2208, 0.25, 0.0604], ["Cd", "2e", 0.7618, 0.25, 0.1774], ["In", "2e", 0.2233, 0.25, 0.5473], ["Br", "2e", 0.5198, 0.25, 0.8916], ["Br", "2e", 0.5633, 0.25, 0.3832], ["Br", "4f", -0.0193, 0.0107, 0.7732]], "relaxed_in": "r²SCAN+rVV10", "starting_structure": "a calculated one from the Alexandria database"}, "ground_state": {"method": "r²SCAN+rVV10", "program": "dft", "energy_above_hull_meV_per_atom": 80, "magnetic_order": "none"}, "notes_on_the_results": {"notes": ["By Löwdin's projections, Br1's p orbital along the axis of Vzz holds 1.73 electrons, and the two across it 1.94 each on average; Br2's p orbital along the axis of Vzz holds 1.73 electrons, and the two across it 1.92 each on average; Br3's p orbital along the axis of Vzz holds 1.81 electrons, and the two across it 1.88 each on average. These counts move charge from anions to cations, so they compare only between sites with like neighbours, and to about 0.03 electron. In our tests such counts followed large changes of a gradient, but not always those of about 10%.", "Where the asymmetry is near 1, Vzz's sign and axis say little."]}, "run_times": {"this_property": ["r²SCAN+rVV10 single point with electric field gradients (14 atoms, 90 k-points): 5 s on 16 vCPUs (AMD EPYC).", "r²SCAN+rVV10 single point (14 atoms, 90 k-points): 23 s on 16 vCPUs (Intel Xeon).", "Together these used 7.5 vCPU-minutes."]}}